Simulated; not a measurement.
{"formula": "Hf3Ru4Ga", "space_group": "Pmmm", "property": "electric field gradients and quadrupole couplings", "method": {"name": "r²SCAN", "program": "dft", "known_error": "In our tests on 74 crystals, 83 quadrupole couplings of various elements lay typically 10% from the measured ones, and within 25% four times in five, though small ones can be far off."}, "notes": ["The gradients are for atoms at rest. Vzz is the tensor's principal value of largest size. A coupling is the size of eQVzz/h, for the isotope's tabulated quadrupole moment Q (Stone, IAEA, INDC(NDS)-0833, 2021). A site's number counts its element's sites in the structure's order.", "Spin–orbit coupling is left out, which can move the gradients at and beside Hf. In our tests it moved some heavy elements' by next to nothing, and Bi's in Bi₂Se₃ by over half."], "values": {"sites": {"Hf1": {"Vzz_1e21_V_per_m2": 4.16, "asymmetry": 0.47, "isotope": "177Hf", "quadrupole_coupling_size_MHz": 339, "highest_NQR_line_MHz": 71.1}, "Hf2": {"Vzz_1e21_V_per_m2": -1.73, "asymmetry": 0.75, "isotope": "177Hf", "quadrupole_coupling_size_MHz": 141, "highest_NQR_line_MHz": 28.4}, "Ru1": {"Vzz_1e21_V_per_m2": -2.29, "asymmetry": 0.41, "isotope": "101Ru", "quadrupole_coupling_size_MHz": 25.4, "highest_NQR_line_MHz": 7.39}, "Ru2": {"Vzz_1e21_V_per_m2": -6.42, "asymmetry": 0.44, "isotope": "101Ru", "quadrupole_coupling_size_MHz": 71.4, "highest_NQR_line_MHz": 20.7}, "Ru3": {"Vzz_1e21_V_per_m2": -3.15, "asymmetry": 0.5, "isotope": "101Ru", "quadrupole_coupling_size_MHz": 35.1, "highest_NQR_line_MHz": 10.1}, "Ga": {"Vzz_1e21_V_per_m2": 2.93, "asymmetry": 0.22, "Vzz_axis": "along a", "isotope": "69Ga", "quadrupole_coupling_size_MHz": 12.1, "highest_NQR_line_MHz": 6.1}}}, "structure": {"cell": {"a": 3.216, "b": 4.455, "c": 8.935}, "sites": [["Hf", "1a", 0, 0, 0], ["Hf", "2r", 0, 0.5, 0.2617], ["Ru", "1f", 0.5, 0.5, 0], ["Ru", "1h", 0.5, 0.5, 0.5], ["Ru", "2s", 0.5, 0, 0.2551], ["Ga", "1c", 0, 0, 0.5]], "relaxed_in": "r²SCAN", "starting_structure": "a calculated one from the Alexandria database"}, "ground_state": {"method": "r²SCAN", "program": "dft", "energy_above_hull_meV_per_atom": 11, "magnetic_order": "none"}, "notes_on_the_results": {"notes": ["By Löwdin's projections, Ga's p orbital along the axis of Vzz holds 0.70 electrons, and the two across it 0.82 each on average. These counts move charge from anions to cations, so they compare only between sites with like neighbours, and to about 0.03 electron. In our tests an imbalance of under 0.2 electron followed the gradient poorly.", "At Hf1, Hf2, Ru1, Ru2 and Ru3, a coarser mesh of k-points may change the gradient by up to a quarter, or by 0.04 × 10²¹ V/m² where it is small.", "The remaining notes are on the crystal's structure and ground state.", "The crystal lies 11 meV per atom above another structure of this formula, one built by analogy with a form of Hf₃Ru₄In, in space group R-3m."]}, "run_times": {"this_property": ["r²SCAN single point with electric field gradients, 2 runs (8 atoms): 20 s (1,400 k-points) and 38 s (3,136 k-points) on 16 vCPUs (AMD EPYC).", "r²SCAN single point (8 atoms, 640 k-points): 40 s on 4 vCPUs (AMD EPYC).", "Together these used 18 vCPU-minutes."]}}